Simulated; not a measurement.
{"formula": "LiH", "space_group": "Fm-3m", "property": "point defect", "of": {"defect": "Cu on Li's site"}, "method": {"name": "r²SCAN supercell at one k-point, searched from several starting structures in PBEsol, corrected for its size, and set against HSE06's band edges", "program": "VASP 6.6.1, with our DFT code for the band edges and the permittivity, and pydefect 0.10.1 for the correction", "known_error": "Twenty-nine levels of Ti to Cu, nearly all in tetrahedral semiconductors, were 0.2 eV from measured ones on average, but both in gaps of over 3.5 eV were 0.8 too high; formation energies were 0.5 eV off for Schottky and Frenkel pairs, nearly all in halides, and a like calculation of neutral oxygen vacancies was 0.8 eV off."}, "notes": ["Aligned by the mean electrostatic potential, HSE06's valence-band top lies 0.40 eV below r²SCAN's, and its conduction-band bottom 0.07 eV below r²SCAN's, whose gap is 3.64 eV with the supercell's settings. Unless it is said below, a deep level stays put while those edges move, so its depth changes by that edge's shift.", "The remaining notes are on the crystal's structure and ground state.", "The gap in r²SCAN is typically 20 to 30% too narrow, by our tests."], "caution": "Some of these results are doubtful; see the notes after them.", "structure": {"cell": {"a": 4.005}, "sites": [["Li", "4a", 0, 0, 0], ["H", "4b", 0.5, 0.5, 0.5]], "relaxed_in": "r²SCAN", "starting_structure": "a measured one, of the deuterated compound, from the Crystallography Open Database"}, "values": {"host_band_gap_eV": 3.97, "stable_charges": [3, 2, 1, 0], "transition_levels": [{"charges": "+3/+2", "above_valence_band_eV": 0.04, "below_conduction_band_eV": 3.93}, {"charges": "+2/+1", "above_valence_band_eV": 0.84, "below_conduction_band_eV": 3.13}, {"charges": "+1/0", "above_valence_band_eV": 1.57, "below_conduction_band_eV": 2.4}], "formation_energy_with_fermi_level_at_valence_band_top_eV": {"+4": -0.74, "+3": -1.1, "+2": -1.06, "+1": -0.22, "0": 1.35}, "formation_energy_with_fermi_level_in_mid_gap_eV": 1.35, "growth_for_these_energies": {"favours_the_defect": "most", "chemical_potentials_from_elements_at_0_K_eV": {"Cu": 0.0, "Li": -0.23}, "in_equilibrium_with": ["elemental Cu", "H₂ gas at 1000 K and 1 bar"]}, "unpaired_electrons": {"+3": 1, "+2": 0, "+1": 1, "0": 0}, "capture_of_a_carrier": {"charge_before": 1, "captures": "electron", "zero_phonon_line_eV": 2.4, "relaxation_energy_eV": 0.85, "mean_phonon_energy_meV": 129, "huang_rhys_factor": 6.6, "classical_barrier_to_nonradiative_capture_eV": 0.7, "emission_peak_if_radiative_eV": 1.55, "emission_width_at_300_K_eV": 0.79}}, "ground_state": {"method": "r²SCAN", "program": "our DFT code", "energy_above_hull_meV_per_atom": 0, "magnetic_order": "none"}, "notes_on_the_results": {"notes": ["Charges from +4 to −2 were calculated, in a supercell of 96 atoms whose images lie 9.8 Å apart. There, at one mean-value k-point, away from Γ, VASP relaxed 22 defect structures with PBEsol, and then, with r²SCAN, the best at each charge that the defect held. A relaxation stops, often at its first step in the second functional, once it is predicted to gain under 4 meV more in the first or 8 meV in the second, and that gain is counted. One that runs out of steps may have up to 50 meV left. The size correction (after Kumagai and Oba) uses a static permittivity of 13.4.", "At a charge of 0, it has 6 H at 1.85 to 1.92 Å, where Li had 6 H at 2.00 Å. At a charge of +1, with one unpaired electron and 57% of the atoms' spin on one Cu, it has 6 H at 1.68 to 2.05 Å, where Li had 6 H at 2.00 Å. At a charge of +2, it has 6 H at 1.51 to 2.12 Å, where Li had 6 H at 2.00 Å. At a charge of +3, with one unpaired electron and 70% of the atoms' spin on one Cu and two H, it has 6 H at 1.52 to 1.75 Å, where Li had 6 H at 2.00 Å.", "At a charge of +1 the defect can capture an electron from the conduction-band bottom, which frees 2.40 eV. The atoms then move, by 0.9 amu^½ Å in mass-weighted distance, and give 0.85 eV to phonons, so the emission peaks at 1.55 eV. Of that relaxation, 0.39 eV is the correction for the cell's size, mostly for the ions' polarisation beyond it. The motion and its forces are only those within the cell. By the forces that set off that motion, the phonons' mean energy is 129 meV, and so the Huang–Rhys factor is 6.6. That makes the band 0.78 eV wide at half its height in the cold, and 0.79 eV at 300 K. The two states' parabolas cross 0.70 eV up, which is the classical barrier to capture without light. Any error in HSE06's gap passes into these energies. Stiff modes rule the phonons' mean energy, so the Huang–Rhys factor is a lower bound. This isn't the light of a transition within Cu's own d or f shells, which wasn't calculated. In our tests in GaN, this method's emission peaks were 0.15 to 0.9 eV too low.", "Where Cu has a partly filled d or f shell, its levels are less sure, since r²SCAN misplaces such a shell. That near the valence-band top, and at so high a charge, (+3/+2) may not lie in the gap at all, given the error of the correction for the cell's size.", "H₂ is taken as no richer than at 1000 K and 1 bar, and all else is at 0 K. With the Fermi level less than 0.53 eV above the valence-band top its energy is below zero, so it would form until it had pushed the Fermi level back.", "At a charge of +4, where it isn't stable, the last carriers may be the band's own, which only so small a cell holds near the defect. The size correction reaches 3.0 eV, so the energy at a charge of +4 and +3 is less sure. The level (+3/+2) lies inside r²SCAN's own valence band, and would leave the gap if it moved with that edge to HSE06's. Each charge's spin was chosen at a k-point that splits degenerate levels, and in PBEsol unless another came close there, so a higher one may be the true one. An electron that might trap itself beside it wasn't sought. Only the nearest neighbours are listed, so longer bonds may be left out. HSE06 often makes so wide a gap too narrow, by a few tenths of an eV or, in the widest, by over 2 eV, so levels may lie further from one edge or both than is given, and one just inside the true gap may be missed. The edges' error also passes into the formation energies of charged states, and of those with a shallow or localised carrier.", "The remaining notes are on the crystal's structure and ground state.", "Its volume ends 5% smaller than in the measured structure from which it began, which is beyond the usual error."]}, "run_times": {"this_property": ["Our DFT code, r²SCAN single point (2 atoms, 8×8×8 k-mesh): 3 s on 4 vCPUs (Intel Xeon).", "Our DFT code, HSE06 single point with band energies (2 atoms, 7×7×7 k-mesh, bands at 1 k-point): 3 s on 16 vCPUs (Intel Xeon).", "Our DFT code, r²SCAN single point with band energies (2 atoms, 10×10×10 k-mesh, bands at 4 k-points): 3 s on 4 vCPUs (Intel Xeon).", "Our DFT code, r²SCAN DFPT Γ-point phonons, permittivity and Born charges with their ground state (2 atoms, 8×8×8 k-mesh, 12×12×12 k-mesh for the density and further k-points of its own for the field's response): 8 s on 4 vCPUs (Intel Xeon).", "pydefect, finite-size charge corrections, 24 runs: 2 to 3 s each on 4 vCPUs (Intel Xeon), summing to 50 s.", "Its runs, timed or not, include those on the perfect crystal, and any on an element, but not those behind its hull of competing phases."]}}